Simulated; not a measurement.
{"formula": "Y3Al5O12", "space_group": "Ia-3d", "property": "a dopant's or impurity's charge states, levels and formation energy", "of": {"defect": "Sn on Y's site"}, "series": ["Guests on Y's site in Y3Al5O12 (Ia-3d)", "Sn on Y's site in different crystals"], "results": {"r²SCAN": {"method": {"name": "r²SCAN supercell at one k-point, searched from several starting structures in PBEsol, corrected for its size, and set against HSE06's band edges, with the energies of the states that are stable or nearly so from a larger supercell of 160 atoms", "program": "VASP 6.6.1 for the supercells and the alignment of the band edges, and our DFT code for the host's permittivities, gap in HSE06 and competing phases, with our own scripts for the search, the relaxations and the size correction", "known_error": "As it's run here, 16 levels of single donors were 0.12 eV from measured ones on average, or 39% of their mean depth. It gave no value for 4 more, which may be the harder ones. The tests of the method as it's run here weren't blind: the calculation, and our rules for which values count, were refined after results on those cases had been seen, though nothing was fitted to them. With earlier builds and no larger supercell, a blind test missed our pass mark on 20 donors, whose depths were 0.15 eV from measured ones on average (75% of the mean depth). Formation energies were checked only for 8 interstitial 3d metals in Si, and were 0.43 eV (16%) from measured ones on average, and mostly too low.", "formation_energies": "They are VASP's, all lowered by 0.06 eV, which is our DFT code's difference from it on single points at a charge of +1, each with its own elements. That is because VASP's PAW files here are lighter."}, "values": {"host_band_gap_in_HSE06_eV": 6.25, "stable_charges": [1, -1], "further_charges_may_be_stable": true, "transition_levels": [{"charges": "+1/-1", "above_valence_band_eV": 3.98, "below_conduction_band_eV": 2.27}], "formation_energy_with_fermi_level_at_valence_band_top_eV": {"+1": -2.3, "0": 1.75, "-1": 5.66}, "formation_energy_with_fermi_level_in_mid_gap_eV": 0.83, "growth_for_these_energies": {"favours_the_defect": "most", "chemical_potentials_from_elements_at_0_K_eV": {"Sn": 0.0, "Y": -5.87}, "in_equilibrium_with": ["elemental Sn", "solid SnO₂ from the Materials Project", "solid Al₂O₃ from the Materials Project"]}, "capture_of_a_carrier": {"charge_before": -1, "captures": "hole", "zero_phonon_line_eV": 3.91, "relaxation_energy_eV": 1.13, "mean_phonon_energy_meV": 60, "huang_rhys_factor": 18.9, "classical_barrier_to_nonradiative_capture_eV": 1.72, "emission_peak_if_radiative_eV": 2.79, "emission_width_at_300_K_eV": 0.68}}, "bader_charges": {"method": "Bader's partition of r²SCAN's density in our DFT code, on VASP's structures and spins, in units of e. They are usually much smaller than formal charges.", "by_the_cell's_charge": {"+1": {"guest": 2.53, "atom_that_it_replaces": 2.25, "nearest_neighbours": [{"element": "O", "count": 8, "mean_charge": -1.58, "in_the_perfect_crystal": -1.64}]}, "−1": {"guest": 1.44, "atom_that_it_replaces": 2.25, "nearest_neighbours": [{"element": "O", "count": 8, "mean_charge": -1.64, "in_the_perfect_crystal": -1.64}]}}}, "second_code": {"method": "Our DFT code repeated the stable states in r²SCAN as single points on VASP's structures and spins, with its own PAW files and its own energies of the elements. It then searched each for a lower electronic state, with the spin free and the atoms held. The structures, the band edges, any change in a larger supercell and any hydrogen-like estimate are taken from the first calculation, so those aren't checked.", "levels_above_valence_band": {"(+1/−1)": {"VASP_eV": 3.98, "dft_eV": 4.01, "difference_as_percent_of_the_gap": 0.4}}, "formation_energy_from_the_elements_in_mid_gap": {"VASP_eV": 6.76, "dft_eV": 6.7, "difference_as_percent": -0.9}, "search_by_charge": {"+1": "It found no state more than 0.05 eV lower.", "−1": "It found no state more than 0.05 eV lower."}}, "g0w0": {"method": "Our DFT code ran G₀W₀ from r²SCAN, without spin–orbit coupling, on the host's own cell, with a k-mesh of 2×2×2, and on the defect's closed shells, with the supercell's 80 sites and one k-point. A closed shell's quasiparticle gives the level with the atoms held, and our own code corrects that for the cell's size, taking its charge as a point. VASP's energy of the relaxation that follows is added where an electron leaves, and subtracted where one arrives. A level that takes several electrons at once is the mean of its steps. These levels weren't converged in the cell's size or checked against measurements, and a d or f level can depend strongly on the functional from which G₀W₀ starts.", "host's_gap_eV": 7.38, "levels": {"(+1/−1)": {"r²SCAN's_level_as_percent_of_HSE06's_gap": 64, "G₀W₀'s_level_above_its_valence_band_eV": 4.3, "as_percent_of_its_gap": 58, "steps": [{"from_charge": 1, "to_charge": 0, "G₀W₀'s_level_with_the_atoms_held_eV": 5.77, "r²SCAN's_relaxation_energy_eV": 1.38, "change_in_a_larger_supercell_eV": 0.03}, {"from_charge": -1, "to_charge": 0, "G₀W₀'s_level_with_the_atoms_held_eV": 3.1, "r²SCAN's_relaxation_energy_eV": 1.13, "change_in_a_larger_supercell_eV": -0.04}]}}}}, "HSE06": {"method": {"name": "HSE06 supercell at one k-point, with the atoms relaxed from where r²SCAN left them after a search in PBEsol, and corrected for its size, with r²SCAN's changes of energy in a larger supercell of 160 atoms", "program": "Our DFT code, after the semilocal runs in VASP 6.6.1, with our own scripts for the search, the relaxations and the size correction", "known_error": "As it's run here, 19 levels of single donors were 0.10 eV from measured ones on average, or 32% of their mean depth. It gave no value for 1 more, which may be the harder ones. The tests of the method as it's run here weren't blind: the calculation, and our rules for which values count, were refined after results on those cases had been seen, though nothing was fitted to them. With an earlier build of VASP, no larger supercell and the atoms held, a blind test missed our pass mark on 20 donors, whose depths were 0.13 eV from measured ones on average (59% of the mean depth)."}, "values": {"host_band_gap_eV": 6.28, "stable_charges": [1, -1], "transition_levels": [{"charges": "+1/-1", "above_valence_band_eV": 3.9, "below_conduction_band_eV": 2.39}]}}, "DD-RSH-CAM": {"method": {"name": "DD-RSH-CAM supercell at one k-point, with the atoms relaxed from where r²SCAN left them after a search in PBEsol, and corrected for its size, with r²SCAN's changes of energy in a larger supercell of 160 atoms", "program": "Our DFT code, after the semilocal runs in VASP 6.6.1, with our own scripts for the search, the relaxations and the size correction", "known_error": "As it's run here, 20 levels of single donors were 0.15 eV from measured ones on average, or 50% of their mean depth, and mostly too deep. The tests of the method as it's run here weren't blind: the calculation, and our rules for which values count, were refined after results on those cases had been seen, though nothing was fitted to them. With an earlier build of VASP, no larger supercell and the atoms held, a blind test missed our pass mark on 17 donors, whose depths were 0.19 eV from measured ones on average (79% of the mean depth)."}, "values": {"host_band_gap_eV": 8.08, "stable_charges": [1, -1], "transition_levels": [{"charges": "+1/-1", "above_valence_band_eV": 5.13, "below_conduction_band_eV": 2.95}]}}}, "agreement": "The functionals r²SCAN, HSE06 and DD-RSH-CAM agree that this defect can turn positive (a donor level) or negative (an acceptor level), and that it is stable at a charge of +1 and −1. A level counts here however deep it is, and needn't dope the crystal. Further charges may be stable in r²SCAN. The one level that can be compared is (+1/−1): r²SCAN, HSE06 and DD-RSH-CAM put it 64%, 62% and 63% of the way up their gaps, and differ by 2% of the gap. These results aren't independent: the hybrids start from r²SCAN's structures and spins, or from each other's, and try no other charge, and r²SCAN takes HSE06's band edges.", "formation_energy_from_the_elements_in_mid_gap": {"about": "The guest comes from its element at 0 K, and any atom that it replaces returns to its own, so no compound limits their chemical potentials. The Fermi level is in the middle of HSE06's gap, and each method has its own lowest charge there. The elements have r²SCAN's structures and magnetic orders in each method, but for weak moments and moves worth under 0.05 eV, and any change that r²SCAN found in a larger supercell is added in each. Unless it's noted otherwise, the r²SCAN and rev-vdW-DF2 values are VASP's, shifted by our DFT code's difference from it on single points in r²SCAN. The HSE06 value comes from the same code and supercells as its levels, with no dispersion forces. The rev-vdW-DF2 value comes from single points in VASP on r²SCAN's structures and spins, at each charge within 0.5 eV of the lowest in r²SCAN. HSE06's and rev-vdW-DF2's formation energies haven't been checked against measurements. HSE06's value rests on elemental Y, and a hybrid is poorly suited to a metal with partly filled d bands.", "r²SCAN": {"program": "VASP, shifted towards our DFT code", "charge": 1, "energy_eV": 6.7}, "HSE06": {"program": "our DFT code", "charge": 1, "energy_eV": 6.92, "by_charge_with_fermi_level_at_valence_band_top_eV": {"+1": 3.77, "−1": 11.57}}, "rev-vdW-DF2": {"program": "VASP, shifted towards our DFT code", "charge": 1, "energy_eV": 6.44}, "agreement": {"on_the_sign": "they agree", "spread_eV": 0.48, "spread_as_percent_of_the_mean_size": 7}}, "explaining_quantities": {"about": "These are for the first supercell, and the charges that came out stable, except those whose energy is only an estimate. Each functional relaxes from the last one's structure, and stops once it's predicted to gain under 8 meV more (16 in r²SCAN, after its first step), so distances may be a few hundredths of an Å off its own minimum, or still the last one's. One k-point can split bonds that should be equal, by as much as 6% for a soft centre in a narrow gap, and so a splitting of that size doesn't show a real distortion. A guest's move off its site may be false too. Orbitals are Kohn–Sham ones at the supercell's one k-point, which misses the band edges, and count from that functional's own valence-band top with no correction for the cell's charge, so they aren't transition levels. The nearest atoms needn't all be bonded.", "host_band_edges_on_r²SCAN's_structure_with_the_mean_potentials_aligned": {"r²SCAN": {"valence_band_top_eV": 0.0, "conduction_band_bottom_eV": 5.12}, "HSE06": {"valence_band_top_eV": -0.83, "conduction_band_bottom_eV": 5.42}}, "host_static_permittivity_in_r²SCAN_principal_values": [11.2, 11.2, 11.2], "r²SCAN": {"moments_and_shares": "within VASP's atomic spheres", "nearest_atoms_of_the_replaced_atom_Å": {"O": [2.31, 2.31, 2.31, 2.31, 2.44, 2.44, 2.44, 2.44]}, "by_charge": {"+1": {"nearest_atoms_Å": {"O": [2.16, 2.16, 2.16, 2.17, 2.37, 2.38, 2.39, 2.4]}, "guest_off_its_site_Å": 0.02, "largest_move_of_a_host_atom_Å": 0.16, "the_cell's_moment_μB": 0, "highest_filled_orbital": {"eV": -0.12, "percent_on_the_guest": 0}, "lowest_empty_orbital": {"eV": 3.98, "percent_on_the_guest": 48}}, "-1": {"no_atom_moved_in_this_functional": true, "nearest_atoms_Å": {"O": [2.44, 2.45, 2.46, 2.46, 2.56, 2.57, 2.58, 2.58], "Al": [3.0, 3.0]}, "guest_off_its_site_Å": 0.01, "largest_move_of_a_host_atom_Å": 0.15, "the_cell's_moment_μB": 0, "highest_filled_orbital": {"eV": 2.57, "percent_on_the_guest": 42}, "lowest_empty_orbital": {"eV": 5.41, "percent_on_the_guest": 0}}}}, "HSE06": {"moments_and_shares": "Hirshfeld's and Voronoi's, in our DFT code", "nearest_atoms_of_the_replaced_atom_Å": {"O": [2.3, 2.3, 2.31, 2.31, 2.44, 2.44, 2.44, 2.44]}, "by_charge": {"+1": {"nearest_atoms_Å": {"O": [2.15, 2.15, 2.15, 2.15, 2.38, 2.38, 2.39, 2.4]}, "guest_off_its_site_Å": 0.0, "largest_move_of_a_host_atom_Å": 0.16, "the_cell's_moment_μB": 0, "highest_filled_orbital": {"eV": -0.13, "percent_on_the_guest": 0}, "lowest_empty_orbital": {"eV": 5.16, "percent_on_the_guest": 36}}, "-1": {"no_atom_moved_in_this_functional": true, "nearest_atoms_Å": {"O": [2.44, 2.44, 2.45, 2.45, 2.56, 2.57, 2.58, 2.58], "Al": [3.0, 3.0]}, "guest_off_its_site_Å": 0.01, "largest_move_of_a_host_atom_Å": 0.15, "the_cell's_moment_μB": 0, "highest_filled_orbital": {"eV": 2.9, "percent_on_the_guest": 36}, "lowest_empty_orbital": {"eV": 6.6, "percent_on_the_guest": 0}}}}, "DD-RSH-CAM": {"moments_and_shares": "Hirshfeld's and Voronoi's, in our DFT code", "nearest_atoms_of_the_replaced_atom_Å": {"O": [2.3, 2.3, 2.3, 2.3, 2.46, 2.46, 2.46, 2.46]}, "by_charge": {"+1": {"nearest_atoms_Å": {"O": [2.12, 2.12, 2.12, 2.12, 2.39, 2.39, 2.41, 2.41]}, "guest_off_its_site_Å": 0.01, "largest_move_of_a_host_atom_Å": 0.18, "the_cell's_moment_μB": 0, "highest_filled_orbital": {"eV": -0.12, "percent_on_the_guest": 0}, "lowest_empty_orbital": {"eV": 7.2, "percent_on_the_guest": 36}}, "-1": {"nearest_atoms_Å": {"O": [2.43, 2.43, 2.44, 2.45, 2.59, 2.59, 2.6, 2.6], "Al": [3.01, 3.02]}, "guest_off_its_site_Å": 0.01, "largest_move_of_a_host_atom_Å": 0.14, "the_cell's_moment_μB": 0, "highest_filled_orbital": {"eV": 3.38, "percent_on_the_guest": 39}, "lowest_empty_orbital": {"eV": 8.42, "percent_on_the_guest": 1}}}}}, "structure": {"host": {"relaxed_in": "r²SCAN", "relaxed_by": "our DFT code", "cell": {"a": 12.01}, "sites": [["Y", "24c", 0.125, 0, 0.25], ["Al", "16a", 0, 0, 0], ["Al", "24d", 0.375, 0, 0.25], ["O", "96h", 0.0307, 0.0504, 0.649]], "starting_structure": "a measured one from the Crystallography Open Database"}, "defect_in_r²SCAN": {"supercell_vectors_Å": [[6.005, 6.005, -6.005], [6.005, 6.005, 6.005], [6.005, -6.005, -6.005]], "the_16_nearest_atoms_from_the_guest_by_charge_Å": {"+1": [["O", -1.73, -0.57, 1.15], ["O", 1.74, -1.15, 0.57], ["O", -1.73, 0.59, -1.16], ["O", 1.73, 1.16, -0.58], ["O", 0.3, 0.4, 2.32], ["O", -0.29, -2.33, -0.39], ["O", 0.3, -0.37, -2.34], ["O", -0.29, 2.35, 0.37], ["Al", -2.96, 0.01, -0.01], ["Al", 2.97, 0.01, -0.01], ["Al", -1.48, 0.02, 3.0], ["Al", 1.49, -3.0, -0.02], ["Al", -1.48, 0.0, -3.02], ["Al", 1.49, 3.02, 0.0], ["Al", -1.5, -2.98, -1.52], ["Al", 1.51, 1.52, 2.98]], "-1": [["O", -1.98, -0.65, 1.27], ["O", -1.98, 0.66, -1.28], ["O", 1.99, -1.28, 0.66], ["O", 1.99, 1.28, -0.66], ["O", -0.27, -2.52, -0.37], ["O", 0.28, 0.37, 2.53], ["O", -0.27, 2.53, 0.37], ["O", 0.28, -0.37, -2.53], ["Al", -3.0, 0.0, 0.0], ["Al", 3.0, 0.0, 0.0], ["Al", 1.51, -3.01, 0.01], ["Al", -1.51, 0.0, 3.01], ["Al", -1.51, 0.01, -3.01], ["Al", 1.51, 3.02, -0.01], ["Y", -1.49, -2.99, 1.49], ["Y", 1.5, -1.49, 2.99]]}}}, "notes": {"on all the methods": ["Charges from +1 to −1 were calculated, in a supercell of 80 atoms whose images lie 10.4 Å apart. There, at one mean-value k-point, away from Γ, VASP relaxed 24 defect structures with PBEsol, and then, with r²SCAN, the best at each charge that the defect held. A relaxation stops, often at its first step in the second functional, once it is predicted to gain under 4 meV more in the first or 8 meV in the second (16 after its first step), and that gain is counted. One that runs out of steps may have up to 50 meV left. The size correction (after Kumagai and Oba) uses a static permittivity of 11.2. Of the structures in PBEsol, 12 began from random distortions, at charges of +1, 0 and −1. Where PBEsol left other forms near the best there, the lowest few were relaxed in r²SCAN too. That stage found no clearly lower state that is counted.", "Only the nearest neighbours are listed, so longer bonds may be left out.", "Every value leaves out spin–orbit coupling, which in r²SCAN hardly changes the host's gap.", "The host was relaxed with its symmetry kept. On a coarser k-mesh that both codes took, VASP's gap with the supercell's PAW files differs from our DFT code's in HSE06 by +0.012 eV (+0.2%).", "DD-RSH-CAM's share of exact exchange comes from the electronic permittivity in r²SCAN, and wasn't made self-consistent. Fitted to the screening in the random-phase approximation on r²SCAN's bands, its inverse range is 1.45 Å⁻¹.", "The search can still miss a lower structure. In 91 settled defects of a random sample, twelve further random starting structures at each charge that they held lowered the least energy at some Fermi level by over 0.1 eV in 11, in r²SCAN's first supercell. The median of those falls was 0.4 eV (17% of the gap), and the largest 1.9 eV. Counting unstable charges too, 27 of 424 states fell by over 0.1 eV. This record's values include no such further random structures.", "To scale any error here, 0.1 eV is 1.6% of this crystal's gap in HSE06. The tests and other runs of ours that the methods' notes cite mostly used earlier builds of the programs."], "on r²SCAN": ["Aligned by the mean electrostatic potential, HSE06's valence-band top lies 0.83 eV below r²SCAN's, and its conduction-band bottom 0.31 eV above r²SCAN's, whose gap is 5.12 eV with the supercell's settings. Unless it is said below, a deep level stays put while those edges move, so its depth changes by that edge's shift.", "With r²SCAN, VASP also relaxed the states that are stable or nearly so in a larger supercell, of 160 atoms whose images lie 12.0 Å apart, and corrected them likewise. That changed their energies by −0.02 eV at +1, 0.00 eV at 0 and −0.04 eV at −1. The results include those changes, while the structures and the relaxation that follows a capture are the first cell's. Any other charge takes the change of the nearest one that was repeated. Counting from the valence-band top, the first cell alone gave (+1/−1) at 3.99 eV.", "The level (+1/−1) takes more than one electron at once, but there the charge 0 lies 0.06 eV higher, so near that a negative U isn't shown.", "At a charge of +1, it has 8 O at 2.16 to 2.40 Å, where Y had 8 O at 2.31 to 2.44 Å. At a charge of −1, it has 8 O at 2.44 to 2.58 Å, where Y had 8 O at 2.31 to 2.44 Å.", "At a charge of −1 the defect can capture a hole from the valence-band top, which frees 3.91 eV. The atoms then move, by 1.5 amu^½ Å in mass-weighted distance, and give 1.13 eV to phonons, so the emission peaks at 2.79 eV. Of that relaxation, 0.41 eV is the correction for the cell's size, mostly for the ions' polarisation beyond it. The motion and its forces are only those within the cell. By the forces that set off that motion, the phonons' mean energy is 60 meV, and so the Huang–Rhys factor is 19. That makes the band 0.61 eV wide at half its height in the cold, and 0.68 eV at 300 K. The two states' parabolas cross 1.7 eV up, which is the classical barrier to capture without light. Any error in HSE06's gap passes into these energies. This capture is at the level (0/−1), 3.91 eV above the valence-band top and 2.34 eV below the conduction-band bottom. That isn't among the levels above, since the state at a charge of 0 misses being stable by 0.06 eV where it comes nearest. In that state, with one unpaired electron and 44% of the atoms' spin on one Sn, it has 8 O at 2.31 to 2.48 Å, where Y had 8 O at 2.31 to 2.44 Å. Stiff modes rule the phonons' mean energy, so the Huang–Rhys factor is a lower bound. The hole is taken from its band's edge, though by this method it first traps itself in this crystal, by 0.66 eV, which would lower the zero-phonon line by as much. In our tests of an earlier version of this method in GaN, emission peaks were 0.15 to 0.9 eV too low, or 4 to 26% of its gap.", "O₂ is taken as no richer than at 1000 K and 1 bar, and all else is at 0 K. With the Fermi level less than 2.30 eV above the valence-band top, or less than 0.59 eV below the conduction-band bottom, its energy is below zero, so it would form until it had pushed the Fermi level back.", "HSE06 often makes so wide a gap too narrow, by a few tenths of an eV or, in the widest, by over 2 eV, so levels may lie further from one edge or both than is given, and one just inside the true gap may be missed. The edges' error also passes into the formation energies of charged states, and of those with a shallow or localised carrier.", "The chemical potentials rest on energies at 0 K in r²SCAN, by our DFT code, of the elements, the host and any competing phases, each relaxed within its symmetry and searched for lower magnetic states in small cells. Those phases were picked from lists of known and predicted crystals by earlier calculations and learned potentials' estimates, so one may have been missed. Unmeasured cells that seem to be only the host with a little of the guest weren't counted."], "on HSE06": ["Our DFT code then relaxed the perfect cell and three of the defect's structures in HSE06, on the same lattice. The perfect cell's atoms moved by up to 0.01 Å, which gained 0.02 eV, and the defect's structures were given the same moves beforehand. The valence-band top and the gap of 6.28 eV are HSE06's by our DFT code for the crystal's own cell, whose atoms were relaxed likewise, but on a k-mesh and with its symmetry kept. That widened the gap by 0.03 eV.", "At each structure's end our DFT code searched for a lower electronic state, with the net spin free. The atoms were held in that search, so it can miss a state that is lower only once they have moved. For the states that count it found none more than 0.03 eV lower.", "With r²SCAN, VASP also relaxed the states that are stable or nearly so in a larger supercell, of 160 atoms whose images lie 12.0 Å apart, and corrected them likewise. That changed their energies by −0.02 eV at +1, 0.00 eV at 0 and −0.04 eV at −1. HSE06 wasn't run in that cell, and its energies at those charges are given the same changes. Any other charge takes the change of the nearest one that was repeated.", "As the Fermi level rises through the gap, the defect's charge goes from +1 to −1. (+1/−1) lies 3.90 eV above the valence-band top and 2.39 eV below the conduction-band bottom. It takes more than one electron at once (negative U), and there the charge 0 lies 0.11 eV higher.", "Counting from the valence-band top, the study from r²SCAN's energies, in HSE06's gap of 6.25 eV on r²SCAN's structure, has (+1/−1) at 3.98 eV.", "At a charge of +1, it has 8 O at 2.15 to 2.40 Å, where Y had 8 O at 2.30 to 2.44 Å. At a charge of −1, it has 8 O at 2.44 to 2.58 Å, where Y had 8 O at 2.30 to 2.44 Å.", "The defect's own relaxation in HSE06 gained 0.01 eV at +1, 0.00 eV at 0 and 0.00 eV at −1.", "The following capture's numbers are only for information, and aren't settled, since one of its two states isn't counted as stable. At a charge of −1 the defect can capture a hole from the valence-band top, which frees 3.79 eV. The atoms then move, by 1.6 amu^½ Å in mass-weighted distance, and give 1.19 eV to phonons, so the emission peaks at 2.60 eV. Of that relaxation, 0.42 eV is the correction for the cell's size, mostly for the ions' polarisation beyond it. The motion and its forces are only those within the cell. By the forces that set off that motion, the phonons' mean energy is 61 meV, and so the Huang–Rhys factor is 20. That makes the band 0.63 eV wide at half its height in the cold, and 0.70 eV at 300 K. The two states' parabolas cross 1.4 eV up, which is the classical barrier to capture without light. Any error in HSE06's gap passes into these energies. This capture is at the level (0/−1), 3.79 eV above the valence-band top and 2.50 eV below the conduction-band bottom. That isn't among the levels above, since the state at a charge of 0 misses being stable by 0.11 eV where it comes nearest. In that state, with one unpaired electron and 39% of the atoms' spin on one Sn, it has 8 O at 2.29 to 2.49 Å, where Y had 8 O at 2.30 to 2.44 Å.", "HSE06 often makes so wide a gap too narrow, by a few tenths of an eV or, in the widest, by over 2 eV, so levels may lie further from one edge or both than is given, and one just inside the true gap may be missed."], "on DD-RSH-CAM": ["Our DFT code then relaxed the perfect cell and three of the defect's structures in DD-RSH-CAM, on the same lattice. The perfect cell's atoms moved by up to 0.02 Å, which gained 0.08 eV, and the defect's structures were given the same moves beforehand. The valence-band top and the gap of 8.08 eV are DD-RSH-CAM's by our DFT code for the crystal's own cell, whose atoms were relaxed likewise, but on a k-mesh and with its symmetry kept. That widened the gap by 0.01 eV. DD-RSH-CAM's share of exact exchange falls from 100% at short range to 29% at long range, which is the inverse of the crystal's electronic permittivity, and is half way between at 0.3 Å.", "At each structure's end our DFT code searched for a lower electronic state, with the net spin free. The atoms were held in that search, so it can miss a state that is lower only once they have moved. For the states that count it found none more than 0.03 eV lower.", "With r²SCAN, VASP also relaxed the states that are stable or nearly so in a larger supercell, of 160 atoms whose images lie 12.0 Å apart, and corrected them likewise. That changed their energies by −0.02 eV at +1, 0.00 eV at 0 and −0.04 eV at −1. DD-RSH-CAM wasn't run in that cell, and its energies at those charges are given the same changes. Any other charge takes the change of the nearest one that was repeated.", "As the Fermi level rises through the gap, the defect's charge goes from +1 to −1. (+1/−1) lies 5.13 eV above the valence-band top and 2.95 eV below the conduction-band bottom. It takes more than one electron at once (negative U), and there the charge 0 lies 0.15 eV higher.", "Counting from the valence-band top, the study from r²SCAN's energies, in HSE06's gap of 6.3 eV, has (+1/−1) at 3.98 eV. That puts (+1/−1) 2.28 eV below HSE06's conduction-band bottom.", "At a charge of +1, it has 8 O at 2.12 to 2.41 Å, where Y had 8 O at 2.30 to 2.46 Å. At a charge of −1, it has 8 O at 2.43 to 2.60 Å, where Y had 8 O at 2.30 to 2.46 Å.", "The defect's own relaxation in DD-RSH-CAM gained 0.03 eV at +1, 0.01 eV at 0 and 0.01 eV at −1.", "The following capture's numbers are only for information, and aren't settled, since one of its two states isn't counted as stable. At a charge of −1 the defect can capture a hole from the valence-band top, which frees 4.97 eV. The atoms then move, by 1.8 amu^½ Å in mass-weighted distance, and give 1.32 eV to phonons, so the emission peaks at 3.65 eV. Of that relaxation, 0.42 eV is the correction for the cell's size, mostly for the ions' polarisation beyond it. The motion and its forces are only those within the cell. By the forces that set off that motion, the phonons' mean energy is 62 meV, and so the Huang–Rhys factor is 21. That makes the band 0.67 eV wide at half its height in the cold, and 0.74 eV at 300 K. The two states' parabolas cross 2.5 eV up, which is the classical barrier to capture without light. Any error in DD-RSH-CAM's gap passes into these energies. This capture is at the level (0/−1), 4.97 eV above the valence-band top and 3.11 eV below the conduction-band bottom. That isn't among the levels above, since the state at a charge of 0 misses being stable by 0.15 eV where it comes nearest. In that state, with one unpaired electron and 40% of the atoms' spin on one Sn, it has 8 O at 2.27 to 2.51 Å, where Y had 8 O at 2.30 to 2.46 Å.", "In our tests on oxides of Zn, Cd or main-group metals, DD-RSH-CAM's gap was usually wider than the measured one, in nine of them by 0.7 eV on average. So this gap may be too wide, and levels may lie nearer one edge or both than is given."]}, "run_times": ["HSE06 single point, with a search for lower states, in our DFT code, 2 runs (80 atoms): 205 to 239 s each on 8 vCPUs (AMD EPYC).", "HSE06 relaxation, with a search for lower states, in our DFT code, 4 runs (80 atoms): 130 to 685 s each on 8 vCPUs (AMD EPYC, Intel Xeon).", "HSE06 band edges of the host in our DFT code (80 atoms): 66 s on 16 vCPUs (AMD EPYC).", "HSE06 relaxation of the host's own cell in our DFT code (80 atoms): 94 s on 8 vCPUs (AMD EPYC).", "HSE06 band edges of the host in our DFT code (80 atoms): 434 s on 8 vCPUs (Intel Xeon).", "DD-RSH-CAM single point, with a search for lower states, in our DFT code, 2 runs (80 atoms): 325 to 501 s each on 8 vCPUs (AMD EPYC, Intel Xeon).", "DD-RSH-CAM relaxation, with a search for lower states, in our DFT code, 4 runs (80 atoms): 237 to 1,732 s each on 8 vCPUs (AMD EPYC, Intel Xeon).", "DD-RSH-CAM band edges of the host in our DFT code (80 atoms): 80 s on 16 vCPUs (AMD EPYC).", "DD-RSH-CAM relaxation of the host's own cell in our DFT code (80 atoms): 570 s on 8 vCPUs (Intel Xeon).", "DD-RSH-CAM band edges of the host in our DFT code (80 atoms): 540 s on 8 vCPUs (Intel Xeon).", "HSE06 single point of a reference in our DFT code, 2 runs (2 atoms): 22 to 32 s each on 8 vCPUs (AMD EPYC).", "r²SCAN single point, with a search for lower states, in our DFT code, 3 runs (80 atoms): 37 to 51 s each on 8 vCPUs (AMD EPYC, Intel Xeon).", "r²SCAN single point of a reference in our DFT code, 2 runs (2 atoms): 3 to 11 s each on 8 vCPUs (AMD EPYC, Intel Xeon).", "G₀W₀ of the host in our DFT code (80 atoms): 156 s on 16 vCPUs (Intel Xeon).", "G₀W₀ of a doped supercell in our DFT code, 2 runs (80 atoms): 64 to 67 s each on 16 vCPUs (AMD EPYC)."]}